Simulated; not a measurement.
{"title": "A matched pair for the selective deposition of Mo: MoO₂(acac)₂, with no inhibitor, on Mo(110) and on Si₃N₄", "precursor": "MoO₂(acac)₂ [bis(acetylacetonato)dioxomolybdenum]", "co-reactant": "H₂ [hydrogen]", "series": ["Selective deposition: MoO₂(acac)₂ [bis(acetylacetonato)dioxomolybdenum], with no inhibitor, on two surfaces. The first is each member in turn, and the second is amorphous Si₃N₄ with 4.3 NH₂ and 4.3 NH per nm²", "Selective deposition: each precursor, with no inhibitor, on two surfaces. The first is bare Mo(110), and the second is amorphous Si₃N₄ with 4.3 NH₂ and 4.3 NH per nm²", "Selective deposition: MoO₂(acac)₂ [bis(acetylacetonato)dioxomolybdenum], with no inhibitor, on two surfaces. The first is bare Mo(110), and the second is each member in turn"], "method": "Plane-wave PAW DFT, on periodic slabs. Learned potentials quenched any glass and proposed the poses and paths, and r²SCAN+rVV10 refined the lowest, so it gives the structures, bond lengths and charges. The other functionals' energies are single points on those structures, with hybrids only where the slab has a gap. A lower pose or path may exist, and only a few sorts of first reaction were searched.", "known_errors": "Such calculations failed our test of whether they predict a measured selectivity. A kinetic rule, which we fixed beforehand, turned their energies into a call of growth on one surface, on the other, or with no selectivity. It was right for 22 of 50 published cases (44%), where always saying “no selectivity” is right for 25. Of the 25 selective cases it got 6 and had 3 backwards, and it called 9 of the other 25 selective. Where all the functionals agreed it was right for 19 of 38. On 24 further cases it got 11, as does that same guess. This tests the slabs, the energies and that rule together, and says nothing of any one energy's accuracy. The simpler comparisons of rates that are given here weren't tested themselves, and neither they nor the methods' agreement should be read as a forecast of whether or where a film grows. Each surface is one small, ideal patch, which is taken to stay as it is. A rate is that of the most reactive site that was found, however scarce, so a face with few such sites can seem as reactive as one with many. Steps, grain boundaries, dirt, later reactions, the precursor's decomposition in the gas and the growth of nuclei are left out, so a ratio of first steps' rates isn't a film's selectivity. This method's transition states missed our check against measurements: r²SCAN+rVV10 put 18 of 19, mostly of small molecules on silicon and metals, lower against the gas than experiments do, and was off by 0.38 eV on average (76% of their mean size, or 3.7 decades in a rate at 250 °C), and rev-vdW-DF2 by 0.30 eV (59%). A second check judged r²SCAN+rVV10's mean errors by pass marks that we fixed beforehand. Its measurements are mostly of small molecules, and its desorptions mostly of weakly bound ones, near 200 K. The 55 free-energy barriers to desorption from metals were 22% off, mostly too high, which passes, but is no better than guessing one value for all (rev-vdW-DF2 was 30% off, mostly too low, and misses). Without Au and Ag r²SCAN+rVV10's error is 32%, which would miss. The 31 on bare oxides and graphite were 18% off, which passes (rev-vdW-DF2 was 29% off, and misses). The 20 prefactors of desorption were 1.5 decades off, mostly too high, which only just passes, but is no better than guessing one value for all. The 16 free-energy barriers to a first reaction on metals were 26% off, mostly too low, which misses (rev-vdW-DF2 was 26% off, mostly too low, and misses). The 14 free-energy barriers to a layer's decomposition on metals were 51% off, mostly too high, which misses, and is no better than guessing one value for all (rev-vdW-DF2 was 50% off, and misses). The worst was four times too high, in a perfect layer that left its fragments no free site, and 3 more layers gave no value. The 10 chances that a precursor reacts at a collision were 4.2 decades off, too high in 8, which misses, and is no better than guessing one value for all (rev-vdW-DF2 was 4.0 decades off, too high in 8, and misses). About half of those references are our estimates from the dose that saturates a face, whereas the calculation is for its best site. The 12 chances that H₂ or CH₄ reacts at a collision with a metal were 1.6 decades off, too high in 12, which passes (rev-vdW-DF2 was 1.0 decades off, too high in 10, and passes). The 43 full layers' densities were 27% off, which misses. On metals the outcome was right for 42 of 43 molecules that react on heating, and 18 of 27 that leave whole, which misses. Another 5 of its slowest cases hadn't ended. No rate was checked for a precursor of Mo, Ru or Hf, on a native oxide, or for any precursor on a layer. The Si₃N₄ slab isn't in its lowest form. The values here count from the slab as it was prepared, unless they say otherwise.", "definitions": "Energies are electronic ones, in eV, with no zero-point term. A binding energy, a top and a reaction energy count from the surface and the molecule apart, and are negative where they lie lower. A reaction's top is its highest saddle, or what stands in for one, and its products may lie higher still. Its barrier is that top above the whole molecule's bound state, as it's given. No barrier was searched between that state and the gas or a path's start, so the desorption barrier is taken as the binding's size. A reaction's values are those of the site where its path was followed, and its product may lie lower at another. A table of the fastest reaction's rates takes each method's own fastest at each temperature. A star marks what is bound to the surface, and ·H a molecule or ligand that has taken up a hydrogen.", "rates": {"about": "Rates are by transition-state theory, from each named method's energies on r²SCAN+rVV10's structures, with a value for each temperature. The spread is the range of the methods' logarithms. rev-vdW-DF2 and optB88-vdW are close kin, so their agreement shows little. Gases are ideal, with their translation, rigid rotation, symmetry number and spin. Calculated vibrations are r²SCAN+rVV10's harmonic ones, of the whole molecule and of the surface's light atoms that it engages. A small imaginary one counts as real, and any under 50 cm⁻¹ is raised to that. Estimated vibrations come from a rule of ours, which turns a gas's rigid motions into soft vibrations and is fitted to calculated ones, so their prefactors are only typical ones. On 919 calculated states, most of them outside that fit, it misses the free energy's thermal part by 12% on average (about 13-fold in a rate at 280 °C), and by far more with bulky ligands, so it's shifted to match a like calculated state where there is one. Where H₂ meets a precursor's fragment, the estimate for a top or an added product is instead the median of the like calculated ones, which misses those by 7% on average. Every site is taken to cover 0.2 nm², to match the calculated one, to ignore its neighbours and to trap each molecule that strikes it while it's empty. Desorption follows from that by detailed balance. “At once” marks a constant over kT/h, about 10¹³ s⁻¹, where this theory fails and no spread is given. A reaction's rate is how fast an unreacted site is converted for good, if that were its only reaction. A product can fall back until its by-product leaves, or until a further step uses it up, which is assumed to take a second. Only the time that a site spends unreacted is counted, so a rate can exceed that step's. An H atom that splits off an arriving molecule on a metal is assumed not to return. The rate includes the wait for a molecule, so it can't exceed the collisions, and methods that all reach that limit may still differ on the barrier. Tunnelling, other conformers and a weakly bound molecule's free gliding are left out, so the spread isn't the whole error. These are single steps on an ideal face, and not rates of growth.", "celsius": [150, 250, 350], "pressures_Pa": {"precursor": 10, "co-reactant": 100}}, "surfaces": {"Mo(110)": {"is": "bare Mo(110)", "work_function_eV": {"r²SCAN+rVV10": 4.75}}, "Si₃N₄": {"is": "amorphous Si₃N₄ with 4.3 NH₂ and 4.3 NH per nm²", "note": "This is one patch of 1.2 nm² of one glass, whose sites differ from each other and from other patches'. Its top has tetrahedra that share an edge, which may be unusually reactive.", "slab's_band_edges_from_the_vacuum_eV": {"r²SCAN+rVV10": {"highest_filled": -4.53, "lowest_empty": -0.76}, "HSE06-D3(BJ)": {"highest_filled": -5.15, "lowest_empty": -0.75}}}}, "precursor_on_the_clean_surfaces": {"Mo(110)": {"cell": "1.54 nm², 88 atoms before the gas, 3×3 k-points and 540 eV", "doubts": ["Some of these results are doubtful; see the notes after them."], "whole_molecule": {"held_by": "3 bonds between its Mo and the face's Mo, 7 bonds between its O and the face's Mo and 4 bonds between its C and the face's Mo", "shortest_distances_Å": {"its Mo to the face's Mo": 2.65, "its O to the face's Mo": 2.0, "its C to the face's Mo": 2.25}, "its_most_stretched_bond": "Mo–O, by 22%", "bader_charge_of_the_bound_molecule_e": -2.66, "binding_energy_eV": {"r²SCAN+rVV10": -6.31, "rev-vdW-DF2": -5.73, "optB88-vdW": -5.69, "spread": "0.62 eV (10%)"}, "vibrations": "calculated", "desorption": {"log10_prefactor_per_second_at_250_C": 22.5, "log10_rate_constant_per_second": {"r²SCAN+rVV10": [-52.9, -38.5, -28.7], "rev-vdW-DF2": [-46.1, -32.9, -24.1], "optB88-vdW": [-45.5, -32.5, -23.7], "spread": [7.4, 6.0, 5.0]}}}, "fastest_reaction_by_r²SCAN+rVV10_at_250_C": {"equation": "MoO₂(acac)₂ → C₁₀H₁₃MoO₆* + H*, by C–H scission", "doubts": ["Some of these results are doubtful; see the notes after them."], "sort": "scission of one of its C–H bonds", "lengths_at_its_top_Å": {"C–H, parting": 1.47}, "bader_charge_of_the_gas's_atoms_at_its_end_e": -3.12, "barrier_eV": "Its top lies below the bound state that is given.", "top_eV": {"r²SCAN+rVV10": -6.53, "rev-vdW-DF2": -5.83, "optB88-vdW": -5.74, "spread": "0.79 eV (12%)"}, "reaction_energy_eV": {"r²SCAN+rVV10": -7.45, "rev-vdW-DF2": -6.67, "optB88-vdW": -6.62, "spread": "0.83 eV (11%)"}, "vibrations": "calculated", "notes_on_the_results": {"doubts": ["Its reaction energy is that of a lower form of the product, to which no way was calculated."]}}, "log10_rate_of_the_fastest_reaction_per_site_per_second": {"r²SCAN+rVV10": [4.2, 4.1, 4.1], "rev-vdW-DF2": [4.2, 4.1, 4.1], "optB88-vdW": [4.2, 4.1, 4.1], "spread": [0.0, 0.0, 0.0]}, "other_reactions": [{"equation": "MoO₂(acac)₂ → MoO(acac)₂* + O*", "doubts": ["Some of these results are doubtful; see the notes after them."], "r²SCAN+rVV10": {"top_eV": -6.34, "reaction_energy_eV": -7.48}, "notes_on_the_results": {"doubts": ["Another proposed path, which might be lower, came to nothing in DFT.", "Its top has no imaginary vibration among the atoms that were moved, so it's very flat, or needs more of the face to move.", "One of its bonds parts where no saddle was located, so its saddle is that of another stage.", "In its product's settled form a further bond (Mo–O) is 33% longer than in the gas, and so has all but parted.", "Its reaction energy is that of a lower form of the product, to which no way was calculated."]}}], "notes_on_the_results": {"doubts": ["The bound molecule has a bond far longer than in the gas (Mo–O, by 22%), so it's only loosely called whole.", "One of its paths starts from a minimum at about -6.7 eV in r²SCAN+rVV10, which lies below the bound molecule but wasn't counted as whole. A molecule that settles there is held more firmly, and may face higher barriers, than is given."]}}, "Si₃N₄": {"cell": "2.33 nm², 210 atoms before the gas, 1×1 k-points and 540 eV", "doubts": ["Some of these results are doubtful; see the notes after them."], "whole_molecule": {"held_by": "1 hydrogen bond between its O and the face's H", "shortest_distances_Å": {"its O to the face's H": 2.16}, "bader_charge_of_the_bound_molecule_e": -0.04, "binding_energy_eV": {"r²SCAN+rVV10": -1.21, "rev-vdW-DF2": -1.01, "optB88-vdW": -1.36, "HSE06-D3(BJ)": -1.36, "spread": "0.35 eV (29%)"}, "vibrations": "calculated", "desorption": {"log10_prefactor_per_second_at_250_C": 19.5, "log10_rate_constant_per_second": {"r²SCAN+rVV10": [6.3, 8.9, 10.6], "rev-vdW-DF2": [8.6, 10.7, 12.1], "optB88-vdW": [4.5, 7.4, 9.3], "HSE06-D3(BJ)": [4.5, 7.4, 9.3], "spread": [4.1, 3.3, 2.8]}}}, "fastest_reaction_by_r²SCAN+rVV10_at_250_C": {"equation": "N–H* + MoO₂(acac)₂ → N–MoO₂(acac)* + Hacac", "doubts": ["Some of these results are doubtful; see the notes after them."], "sort": "exchange of its acac with the face's N–H", "lengths_at_its_top_Å": {"N–H, parting": 1.5, "H–O, forming": 1.1, "Mo–N, forming": 2.06}, "barrier_eV": {"r²SCAN+rVV10": 0.72, "rev-vdW-DF2": 0.68, "optB88-vdW": 0.71, "HSE06-D3(BJ)": 0.66, "spread": "0.06 eV (8%)"}, "top_eV": {"r²SCAN+rVV10": -0.49, "rev-vdW-DF2": -0.33, "optB88-vdW": -0.65, "HSE06-D3(BJ)": -0.7, "ωB97M-V": -0.49, "spread": "0.37 eV (76%)"}, "reaction_energy_with_the_by_product_in_the_gas_eV": {"r²SCAN+rVV10": -0.03, "rev-vdW-DF2": -0.05, "optB88-vdW": -0.16, "HSE06-D3(BJ)": -0.38, "ωB97M-V": -0.02, "spread": "0.36 eV"}, "the_same_with_the_product_settled_to_a_lower_form_which_the_rates_do_not_use_eV": {"r²SCAN+rVV10": -0.21, "rev-vdW-DF2": -0.21, "optB88-vdW": -0.33, "HSE06-D3(BJ)": -0.59, "ωB97M-V": -0.25, "spread": "0.38 eV (181%)"}, "desorption_barrier_of_the_by_product_eV": {"r²SCAN+rVV10": 0.81, "rev-vdW-DF2": 0.62, "optB88-vdW": 0.84, "HSE06-D3(BJ)": 0.69, "ωB97M-V": 0.86, "spread": "0.24 eV (30%)"}, "vibrations": "calculated", "log10_prefactor_per_second_at_250_C": 12.6, "notes_on_the_results": {"doubts": ["Another proposed path, which might be lower, came to nothing in DFT."]}}, "log10_rate_of_the_fastest_reaction_per_site_per_second": {"r²SCAN+rVV10": [3.0, 1.9, 1.1], "rev-vdW-DF2": [1.2, 0.4, -0.2], "optB88-vdW": [4.0, 3.3, 2.4], "HSE06-D3(BJ)": [4.1, 3.7, 2.8], "spread": [2.9, 3.3, 3.0]}, "other_reactions": [{"equation": "N–H* + MoO₂(acac)₂ → N–MoO(OH)(acac)₂*", "doubts": ["Some of these results are doubtful; see the notes after them."], "r²SCAN+rVV10": {"top_eV": -0.32, "reaction_energy_eV": -0.7}, "notes_on_the_results": {"doubts": ["At 250 °C its product mostly falls back.", "Its reaction energy is that of a lower form of the product, to which no way was calculated."]}}], "notes_on_the_results": {"doubts": ["D3's coefficients for Mo switch near these structures, by a step of about 0.13 eV for each such atom, so HSE06-D3(BJ)'s values are less sure."]}}}, "co_reactant_on_the_clean_surface": {"Mo(110)": {"cell": "1.12 nm², 64 atoms before the gas, 3×3 k-points and 510 eV", "whole_molecule": {"held_by": "2 bonds between its H and the face's Mo", "shortest_distances_Å": {"its H to the face's Mo": 1.88}, "its_most_stretched_bond": "H–H, by 17%", "bader_charge_of_the_bound_molecule_e": -0.17, "binding_energy_eV": {"r²SCAN+rVV10": -0.5, "rev-vdW-DF2": -0.4, "optB88-vdW": -0.35, "spread": "0.15 eV (30%)"}, "vibrations": "calculated", "desorption": {"log10_prefactor_per_second_at_250_C": 14.5, "log10_rate_constant_per_second": {"r²SCAN+rVV10": [9.2, 10.2, 10.9], "rev-vdW-DF2": [10.3, 11.1, 11.7], "optB88-vdW": [10.9, 11.6, 12.1], "spread": [1.7, 1.4, 1.2]}}}, "fastest_reaction_by_r²SCAN+rVV10_at_250_C": {"equation": "H₂ → H* + H*", "sort": "scission of its H–H bond", "lengths_at_its_top_Å": {"H–H, parting": 1.06}, "bader_charge_of_the_gas's_atoms_at_its_end_e": -0.98, "barrier_eV": {"r²SCAN+rVV10": 0.05, "rev-vdW-DF2": 0.07, "optB88-vdW": 0.08, "spread": "0.03 eV"}, "top_eV": {"r²SCAN+rVV10": -0.45, "rev-vdW-DF2": -0.34, "optB88-vdW": -0.27, "spread": "0.18 eV (40%)"}, "reaction_energy_eV": {"r²SCAN+rVV10": -1.62, "rev-vdW-DF2": -1.41, "optB88-vdW": -1.33, "spread": "0.29 eV (18%)"}, "vibrations": "calculated"}, "log10_rate_of_the_fastest_reaction_per_site_per_second": {"r²SCAN+rVV10": [6.3, 6.2, 6.2], "rev-vdW-DF2": [6.3, 6.2, 6.1], "optB88-vdW": [6.2, 6.2, 6.1], "spread": [0.1, 0.0, 0.1]}}}, "co_reactant_on_what_the_precursor_leaves_at_250_C": {"Si₃N₄": {"the_fragment": "It's the product of N–H* + MoO₂(acac)₂ → N–MoO₂(acac)* + Hacac. The fragment is taken as given. By r²SCAN+rVV10 at 250 °C and 10 Pa it forms at 10^1.9 s⁻¹ for each site. That first reaction has doubts of its own. An atom that is called the face's may be the fragment's.", "cell": "2.33 nm², 226 atoms before the gas, 1×1 k-points and 540 eV", "whole_molecule": {"held_by": "no bond or hydrogen bond, going by distances", "shortest_distances_Å": {"its H to the face's N": 2.73}, "bader_charge_of_the_bound_molecule_e": -0.01, "binding_energy_eV": {"r²SCAN+rVV10": -0.07, "rev-vdW-DF2": -0.06, "optB88-vdW": -0.09, "HSE06-D3(BJ)": -0.08, "ωB97M-V": -0.08, "spread": "0.03 eV"}, "vibrations": "calculated", "desorption": {"log10_rate_constant_per_second": {"r²SCAN+rVV10": ["at once", "at once", "at once"], "rev-vdW-DF2": ["at once", "at once", "at once"], "optB88-vdW": ["at once", "at once", "at once"], "HSE06-D3(BJ)": ["at once", "at once", "at once"], "ωB97M-V": ["at once", "at once", "at once"]}}}, "fastest_reaction_by_r²SCAN+rVV10_at_250_C": {"equation": "MoO₂(acac)* + H₂ → MoHO₂* + Hacac", "sort": "transfer of its hydrogen to the fragment's acac", "lengths_at_its_top_Å": {"H–H, parting": 0.94, "H–O, forming": 1.29, "Mo–H, forming": 1.92}, "barrier_eV": {"r²SCAN+rVV10": 1.35, "rev-vdW-DF2": 1.3, "optB88-vdW": 1.36, "HSE06-D3(BJ)": 1.35, "ωB97M-V": 1.52, "spread": "0.22 eV (16%)"}, "top_eV": {"r²SCAN+rVV10": 1.28, "rev-vdW-DF2": 1.24, "optB88-vdW": 1.28, "HSE06-D3(BJ)": 1.27, "ωB97M-V": 1.44, "spread": "0.20 eV (16%)"}, "reaction_energy_with_the_by_product_in_the_gas_eV": {"r²SCAN+rVV10": 1.28, "rev-vdW-DF2": 1.13, "optB88-vdW": 1.38, "HSE06-D3(BJ)": 1.12, "ωB97M-V": 1.2, "spread": "0.26 eV (20%)"}, "desorption_barrier_of_the_by_product_eV": {"r²SCAN+rVV10": 0.21, "rev-vdW-DF2": 0.07, "optB88-vdW": 0.29, "HSE06-D3(BJ)": 0.15, "ωB97M-V": 0.17, "spread": "0.22 eV (105%)"}, "vibrations": "calculated", "log10_prefactor_per_second_at_250_C": 10.8}, "log10_rate_of_the_fastest_reaction_per_site_per_second": {"r²SCAN+rVV10": [-12.2, -9.2, -7.2], "rev-vdW-DF2": [-11.8, -8.9, -6.9], "optB88-vdW": [-12.2, -9.2, -7.2], "HSE06-D3(BJ)": [-12.1, -9.1, -7.1], "ωB97M-V": [-14.2, -10.8, -8.5], "spread": [2.4, 1.9, 1.6]}, "other_reactions": [{"equation": "MoO₂(acac)* + H₂ → MoHO(OH)(acac)*", "r²SCAN+rVV10": {"top_eV": 1.42, "reaction_energy_eV": 0.31}, "notes_on_the_results": {"doubts": ["At 250 °C its product mostly falls back."]}}]}}, "comparison": {"about": "These are calculated steps on ideal slabs, and no forecast of whether or where a film grows, even where the methods agree. A rule that we built on such steps called 22 of 50 published cases of selective deposition rightly (44%), where always saying “no selectivity” gets 25. What follows comes from the same states as the rates above. The precursor's uptake is how often an empty site gains it for at least a second. Where the bound molecule stays that long, every collision is assumed to count, less any that a calculated saddle before that state turns back. Otherwise it's the collisions times the chance of its likeliest reaction that leaves its central atom there. It has a range where a product can fall back or carry that atom off, or where the whole molecule, if it ignored its neighbours, would fill most sites but leaves within a second, as the further step that uses that state up takes a second or no time. Where r²SCAN+rVV10 has a by-product leave within that second, its calculated exit is the further step, and gives no range.", "log10_of_the_precursor's_uptake_on_Mo(110)_over_that_on_Si₃N₄": {"r²SCAN+rVV10": [1.2, 2.2, 3.0], "rev-vdW-DF2": [3.0, 3.8, 4.2], "optB88-vdW": [0.1, 0.8, 1.7], "spread": [2.9, 3.0, 2.5]}, "at_250_C": "By r²SCAN+rVV10, on Mo(110) the precursor binds by 6.3 eV and stays, and is assumed to be taken up at every collision, which is an upper limit, as any barrier on its way in is left out. On Mo(110) its bound state already has a bond far longer than in the gas, and so is partly reacted. On Si₃N₄ the precursor is taken up by reacting (N–H* + MoO₂(acac)₂ → N–MoO₂(acac)* + Hacac), at about 10^2 s⁻¹. On Si₃N₄ that reaction may have an easier way than the one that is given, so the rate may be too low. Its calculated uptake is at least tenfold faster on Mo(110) by r²SCAN+rVV10 and rev-vdW-DF2, but within tenfold on the two by optB88-vdW. It's over 1 s⁻¹ on both by all 3 methods."}, "run_times": {"about": "Measured hours of all the calculations that this pair draws on, most of which other records share. A card is a GPU.", "programs": ["dft", "dft", "PET-MAD-S 1.6.0", "dft-python", "simple-dftd3 1.7"], "r²SCAN+rVV10": {"core_hours": 1206.85}, "rev-vdW-DF2": {"core_hours": 105.43}, "optB88-vdW": {"core_hours": 106.2}, "HSE06-D3(BJ)": {"core_hours": 60.22, "card_hours": 0.01}, "ωB97M-V": {"core_hours": 353.61, "card_hours": 0.01}, "searches, and other runs": {"core_hours": 495.7, "card_hours": 0.25}}}